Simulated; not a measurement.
{"formula": "Cu3AsS4", "space_group": "I-42m", "property": "point defect", "of": {"defect": "Mg on Cu's site", "site": ["Cu", "2a", 0, 0, 0]}, "method": {"name": "HSE06 supercell at one k-point, with the atoms held where r²SCAN left them after a search in PBEsol, and corrected for its size", "program": "VASP 6.6.1, with our DFT code for the band gap and the permittivities, and pydefect 0.10.1 for the correction", "known_error": "Twenty donors' levels were 0.13 eV from measured ones on average, but the eight deeper than 0.1 eV were 0.3 off and the worst 1.2; those tests had no host whose gap r²SCAN closes."}, "notes": ["Only the nearest neighbours are listed, so longer bonds may be left out.", "The remaining notes are on the crystal's structure and ground state.", "r²SCAN puts Cu's and Ag's filled d levels too high, so such a compound's gap is typically 0.6 to 1.1 eV too narrow, and can close."], "caution": "Some of these results are doubtful; see the notes after them.", "structure": {"cell": {"a": 5.259, "c": 10.481}, "sites": [["Cu", "2a", 0, 0, 0], ["Cu", "4d", 0, 0.5, 0.25], ["As", "2b", 0, 0, 0.5], ["S", "8i", 0.2531, 0.2531, 0.1258]], "relaxed_in": "r²SCAN", "starting_structure": "a calculated one from the Materials Cloud three-dimensional crystals database, as copied in the data set Massive Atomic Diversity"}, "values": {"host_band_gap_eV": 0.73, "stable_charges": [1, 0], "further_charges_may_be_stable": true, "transition_levels": [{"charges": "+1/0", "above_valence_band_eV": null, "below_conduction_band_eV": null}]}, "ground_state": {"method": "r²SCAN", "program": "our DFT code", "energy_above_hull_meV_per_atom": 22, "magnetic_order": "none"}, "notes_on_the_results": {"notes": ["Charges from +1 to −1 were calculated, in a supercell of 48 atoms whose images lie 9.8 Å apart. There, at one mean-value k-point, away from Γ, VASP relaxed eight defect structures with PBEsol, and then, with r²SCAN, the best at each charge that the defect held. A relaxation stops, often at its first step in the second functional, once it is predicted to gain under 4 meV more in the first or 8 meV in the second, and that gain is counted. One that runs out of steps may have up to 50 meV left. The size correction (after Kumagai and Oba) uses a static permittivity of 15.9 to 16.4 by axis, from our DFT code's perturbation theory with r²SCAN. That functional gives this crystal next to no gap, so the permittivity is a rough one, from a coarse k-mesh that avoids the points of high symmetry. Of two sites it is on the one that is lowest at a charge of +1, by 0.10 eV in PBEsol. Its other charges were started only there, and on another site its levels may differ.", "VASP then ran HSE06 on three of the defect's structures and on the perfect cell, with the atoms held. Those are the states that were stable in r²SCAN or might become so, and the hybrid hasn't tested any other charge. The valence-band top is the perfect cell's highest level, moved by r²SCAN's step from its k-point to the true top, and the gap of 0.7 eV is HSE06's by our DFT code.", "As the Fermi level rises through the gap, the defect's charge goes from +1 to 0. (+1/0) isn't settled: at a charge of 0, not every starting structure settled in the search for a distortion that traps its electron. It isn't known whether the defect can turn negative.", "Counting from the valence-band top, the study from r²SCAN's energies, in the same gap, has (+1/0) not settled.", "At a charge of +1, it has 4 S at 2.42 Å, where Cu had 4 S at 2.30 Å.", "In HSE06 some of the charge is in a band at a charge of 0 and −1, so those are left out.", "These further numbers aren't settled. A state at a charge of 0 isn't counted, since some of the charge is in a band. If it is counted, then by HSE06's own states, at +1, 0 and −1, (+1/0) lies 0.37 eV inside the conduction band. The energy of so spread an electron depends on the cell. At its one k-point, the perfect crystal's lowest empty level lies 0.41 eV above the conduction-band bottom, and the electron gains up to 0.15 eV by exchange with itself.", "In r²SCAN the crystal's bands meet or nearly do, so its step to the valence-band top is rough."]}, "run_times": {"this_property": ["Our DFT code, r²SCAN single point, 2 runs (8 atoms): 7 s (75 k-points) and 11 s (245 k-points) on 4 vCPUs (AMD EPYC).", "Our DFT code, r²SCAN single point with band energies, 3 runs (8 atoms, 147 k-points): from 12 s (bands at 4 k-points) to 22 s (bands at 90 k-points) on 4 vCPUs (AMD EPYC), summing to 47 s.", "Our DFT code, r²SCAN single point with band energies (8 atoms, 147 k-points, bands at 463 k-points): 17 s on 16 vCPUs (AMD EPYC).", "Our DFT code, HSE06 single point with band energies, 2 runs (8 atoms, 5×5×5 k-mesh): 54 s (bands at 3 k-points) and 58 s (bands at 4 k-points) on 16 vCPUs (AMD EPYC).", "Our DFT code, HSE06 single point (8 atoms, 5×5×5 k-mesh): 28 s on 16 vCPUs (AMD EPYC).", "Our DFT code, r²SCAN DFPT permittivity and Born charges with their ground state (8 atoms, 75 k-points): 3.4 min on 4 vCPUs (AMD EPYC).", "Our DFT code, r²SCAN DFPT Γ-point phonons with their ground state (8 atoms, 75 k-points): 24 min on 4 vCPUs (AMD EPYC).", "pydefect, finite-size charge corrections, 10 runs: 2 to 4 s each on 4 vCPUs, summing to 26 s.", "Its runs, timed or not, include those on the perfect crystal, and the semilocal search for the defect's structures."]}}